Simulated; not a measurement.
{"formula": "BaThN2", "space_group": "P6_3/mmc", "property": "orbital make-up of the electronic states", "method": {"name": "r²SCAN, with Löwdin's projections of the states", "program": "our DFT code", "known_error": "In our tests on 61 crystals, our DFT code and VASP agreed within 0.05 eV on a centre and 1 point on a share nine times in ten, but another choice of orbitals often changes a share by 10 to 60% of itself, and typically moves a centre by 0.1 eV, or by 0.3 for an early metal's d and 0.7 for a metal's p."}, "notes": ["Our DFT code projects the states on free atoms' orbitals, made orthogonal by Löwdin's method, and our own script averages over energy, so counts and shares are approximate.", "A shell's centre is the mean energy of the middle 80% of its filled states, over all its element's atoms, and its marks are the means around their 10% and 90% points. Its count includes its share of the bonds, so a formally empty shell has one too.", "What a shell has below the lowest energy that is counted, as in the 2s bands of N, O and F, is left out, so its count can be short.", "Energies are from the valence-band top, and states are counted down to −12 eV, or −17 for Ba 5p. A shell may have gaps between its marks, so its centre is a mean and needn't be a level. Weight in a distant band can pull a mark far out, and the centre too.", "The shares of the highest filled and the lowest empty state are means over any states that are degenerate with them. Those within 0.3 eV can differ, since a flatter band nearby can outweigh that state.", "In reality the 5f states of Th are much changed by spin–orbit coupling and by correlation, which are left out, so their figures are only a rough guide.", "The rest of the states lies in shells that aren't named, such as most elements' outer s, or in no orbital, as between the atoms. Most metals' empty p shells aren't projected on, so their neighbours' counts and shares take in part of that weight.", "The empty d shell of Ba is projected on for the shares, and not for the counts.", "The d shells of Ba and Th are wide enough to take in part of the neighbours' states, so their weight in the filled states can be too high.", "The f shell of Th is empty in the free atom, so its count is mixed in from other states, and its weight in the filled states depends much on the projection.", "These states are calculated without spin–orbit coupling, which would split Ba 5p, Th 5f and Th 6d."], "structure": {"cell": {"a": 3.754, "c": 12.872}, "sites": [["Ba", "2c", "1/3", "2/3", 0.25], ["Th", "2a", 0, 0, 0], ["N", "4f", "1/3", "2/3", 0.5981]], "relaxed_in": "r²SCAN", "starting_structure": "a calculated one from the Materials Project"}, "values": {"filled_shells": {"Ba 5p": {"electrons_per_atom": 5.9, "centre_eV": -12.78, "lower_mark_eV": -13.8, "upper_mark_eV": -11.5}, "Th 6d": {"electrons_per_atom": 1.9, "centre_eV": -2.04, "lower_mark_eV": -7.1, "upper_mark_eV": -0.9}, "Th 5f": {"electrons_per_atom": 0.6, "centre_eV": -1.26, "lower_mark_eV": -5.6, "upper_mark_eV": -0.5}, "N 2p": {"electrons_per_atom": 4.2, "centre_eV": -1.47, "lower_mark_eV": -2.6, "upper_mark_eV": -0.5}}, "shares_within_0.3_eV_of_the_valence_band_top_percent": {"N 2p": 79, "Th 5f": 6, "Ba 5d": 3, "Th 6d": 2, "the rest": 9}, "shares_within_0.3_eV_of_the_conduction_band_bottom_percent": {"Ba 5d": 53, "Th 6d": 34, "N 2p": 4, "Th 5f": 2, "the rest": 6}, "shares_of_the_highest_filled_state_percent": {"N 2p": 85, "Th 5f": 7, "Ba 5d": 1, "the rest": 8}, "shares_of_the_lowest_empty_state_percent": {"Ba 5d": 56, "Th 6d": 38, "N 2p": 1, "the rest": 6}}, "ground_state": {"method": "r²SCAN", "program": "our DFT code", "energy_above_hull_meV_per_atom": 0, "magnetic_order": "none"}, "notes_on_the_results": {"notes": ["The highest energy at which Ba 5p holds most of the states is −12.13 eV, with no empty range between that and the next filled states.", "The remaining notes are on the crystal's structure and ground state.", "At its size, the gap in r²SCAN is typically 20 to 40% too narrow, by our tests, and can be under half the real one."]}, "run_times": {"this_property": ["Our DFT code, r²SCAN single point with density of states, 2 runs (8 atoms, 243 k-points, 1,445-point k-mesh for the density of states): 9 to 10 s each on 16 vCPUs (Intel Xeon).", "Of these, the runs added for the analysis of the shells (methods run: r²SCAN) used 2.7 vCPU-minutes.", "Of these, the runs added for the analysis of the band edges (methods run: r²SCAN) used 2.4 vCPU-minutes.", "A calculation may also rest on runs that weren't added for it."]}}